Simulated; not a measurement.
{"title": "Hf dissolved in TiC", "series": ["Guests in TiC, on the Ti site", "Hf in conducting carbides, on a metal's site"], "method": "Plane-wave PAW DFT in our DFT code, in a neutral periodic cell of the ideal crystal, of fixed size, at 0 K, with no zero-point energy or spin–orbit coupling. The learned potentials PET-MAD-S 1.6 and PET-OMat-S 1.0 proposed starting structures, and give none of the values. r²SCAN relaxed them with quicker settings: a 2×2×2 k-mesh, a smearing of 0.2 eV, coarser grids, larger cores for a host's late metals, and plane waves that fade out around 390 eV. r²SCAN's energies are single points at those structures, on a 6×6×6 mesh (interpolated from a coarser one) with that cutoff at 390 eV and a search for lower electronic and magnetic states, and are extrapolated from a smearing of 0.1 eV to none. PBEsol, RPBE and optB86b-vdW gave single points on the coarse mesh, with spin only where r²SCAN has moments and with those structures stretched to each one's own lattice, and take r²SCAN's correction for the mesh.", "definitions": "A solution energy is that of putting one guest atom in the crystal, and is positive where that costs energy. The guest comes from hexagonal close-packed Hf. A removed host atom goes to a reservoir at either of two limits. Each is where the host meets that pure element (hexagonal close-packed Ti; diamond) or, if that comes first, where the other element's vacancies cost nothing. Each method has its own limits, which are named as in r²SCAN. These are outer bounds, which ignore antisites, the host's other compounds and any that the guest would form. A relaxation volume is by how much the defect would swell a free crystal, from the cell's pressure. The strain energy is roughly what that swelling would take off the solution energy, and hasn't been taken off. A route's highest saddle includes the making of any vacancy, and so is its activation energy in equilibrium, along its easiest direction. Routes and sites that aren't listed aren't compared, and may be lower.", "known_errors": "These solution energies haven't been checked against measurements. In compounds, activation energies were on average 51% off the measured ones, and 9 of 10 were too high. That misses our mark for the values. In tests, a final mesh 1.6 times as dense moved 9 solution energies by 0.03 eV on average (0.9% of their size, and 0.06 eV at most). Cells of twice the size moved 15 solution energies by 0.05 eV on average (1.4% of their size, and 0.19 eV at most). VASP in our DFT code's place moved 9 solution energies by 0.01 eV on average (0.3% of their size, and 0.03 eV at most).", "doubts": ["Some of these results are doubtful; see the notes after them."], "host": {"name": "TiC", "structure": "rock salt", "space_group": "Fm-3m (225)", "r²SCAN lattice constants, Å": [4.328, 4.328, 4.328], "r²SCAN bulk modulus, GPa": 263, "supercell": "128 sites, at least 12.24 Å from their images", "formation energy, eV per atom": {"r²SCAN": -1.04, "PBEsol": -0.93, "RPBE": -0.88, "optB86b-vdW": -0.97}, "r²SCAN mean Bader charges, e": {"Ti": 1.79, "C": -1.79}, "r²SCAN chemical potentials, in eV from the pure elements'": {"Ti-rich (where C vacancies cost nothing)": {"Ti": -1.29, "C": -0.8}, "C-rich": {"Ti": -2.09, "C": 0.0}}}, "sites": {"on the Ti site": {"solution energy, eV": {"against pure Ti": {"r²SCAN": 0.27, "PBEsol": 0.32, "RPBE": 0.26, "optB86b-vdW": 0.3}, "Ti-rich (where C vacancies cost nothing)": {"r²SCAN": -1.01, "PBEsol": -0.87, "RPBE": -1.0, "optB86b-vdW": -0.77}, "C-rich": {"r²SCAN": -1.81, "PBEsol": -1.54, "RPBE": -1.5, "optB86b-vdW": -1.63}}, "agreement": "r²SCAN, PBEsol, RPBE and optB86b-vdW put its value against pure Ti from 0.26 to 0.32 eV, a spread of 22% of r²SCAN's value.", "in r²SCAN": {"guest's nearest atoms' distances, Å": {"C": [2.22, 2.22, 2.22, 2.22, 2.22, 2.22]}, "guest's Bader charge, e": 2.01, "guest's Bader volume, Å³": 10.3, "guest's moment, μB": 0.0, "relaxation volume, Å³": 5.1, "those distances in the perfect crystal, Å": {"C": [2.16, 2.16, 2.16, 2.16, 2.16, 2.16]}, "guest's distance from the site, Å": 0.0, "largest move of a host atom, Å": 0.05, "strain energy of the fixed cell, eV": 0.02, "atoms around the guest (x y z from it, Å)": "C 2.22 0.00 0.00; C 0.00 -2.22 0.00; C 0.00 0.00 2.22; C -2.22 0.00 0.00; C 0.00 2.22 0.00; C 0.00 0.00 -2.22; Ti 2.18 0.00 -2.18; Ti 2.18 -2.18 0.00; Ti 2.18 0.00 2.18; Ti 0.00 -2.18 2.18; Ti 0.00 2.18 -2.18; Ti 2.18 2.18 0.00; Ti -2.18 0.00 2.18; Ti 0.00 2.18 2.18; Ti -2.18 0.00 -2.18; Ti -2.18 -2.18 0.00; Ti 0.00 -2.18 -2.18; Ti -2.18 2.18 0.00"}}}, "compared": {"Ti-rich (where C vacancies cost nothing)": {"each route's highest saddle over the guest on its lowest site, eV": {"by Ti vacancies": {"r²SCAN": 10.93, "PBEsol": 10.83, "RPBE": 9.76, "optB86b-vdW": 10.95}}}, "C-rich": {"each route's highest saddle over the guest on its lowest site, eV": {"by Ti vacancies": {"r²SCAN": 10.13, "PBEsol": 10.16, "RPBE": 9.26, "optB86b-vdW": 10.09}}}}, "notes_on_the_results": {"doubts": ["The route by Ti vacancies has doubts, which its own record lists."]}, "run_times": ["r²SCAN relaxation of the perfect supercell, in our DFT code (128 atoms): 61 s on 16 vCPUs (AMD EPYC).", "r²SCAN single points at the full cutoff, on the fine mesh with a search for lower electronic states, and on the coarse mesh, in our DFT code (128 atoms): 355 s on 32 vCPUs (AMD EPYC).", "single points in PBEsol, RPBE, optB86b-vdW, in our DFT code (128 atoms): 114 s on 8 vCPUs (AMD EPYC).", "relaxations of a reference crystal or molecule in each functional, in our DFT code, 8 runs (2 to 8 atoms): 4 to 14 s each on 8 vCPUs (AMD EPYC).", "a search for single sites' forms with the learned potential PET-OMat-S 1.0, which only proposes structures (128 atoms): 90 s on 4 vCPUs (AMD EPYC).", "r²SCAN relaxations of one site, in our DFT code (128 atoms): 76 s on 8 vCPUs (AMD EPYC).", "r²SCAN single points at the full cutoff, on the fine mesh with a search for lower electronic states, and on the coarse mesh, in our DFT code (128 atoms): 29 s on one H100.", "single points in PBEsol, RPBE, optB86b-vdW, in our DFT code (128 atoms): 11 s on one H100."]}